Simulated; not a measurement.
{"formula": "Sr2Mg3", "space_group": "Fdd2", "property": "orbital make-up of the electronic states", "method": {"name": "r²SCAN, with Löwdin's projections of the states", "program": "our DFT code", "known_error": "In our tests on 61 crystals, our DFT code and VASP agreed within 0.05 eV on a centre and 1 point on a share nine times in ten, but another choice of orbitals often changes a share by 10 to 60% of itself, and typically moves a centre by 0.1 eV, or by 0.3 for an early metal's d and 0.7 for a metal's p."}, "notes": ["Our DFT code projects the states on free atoms' orbitals, made orthogonal by Löwdin's method, and our own script averages over energy, so counts and shares are approximate.", "Densities of states are of both spins, and are converged to about 5%, except beside narrow peaks and in dips. Those at the Fermi level are averaged over about 0.1 eV, so beside a steep edge they take in its tail.", "The empty d shell of Sr is projected on for the shares, and not for the counts.", "The d shell of Sr is wide enough to take in part of the neighbours' states, so its weight at the Fermi level can be too high."], "caution": "Some of these results are doubtful; see the notes after them.", "structure": {"cell": {"a": 11.391, "b": 18.467, "c": 6.738}, "sites": [["Sr", "16b", 0.0804, 0.2013, 0], ["Mg", "8a", 0, 0, 0.2213], ["Mg", "16b", 0.0793, 0.1233, 0.4986]], "relaxed_in": "r²SCAN", "starting_structure": "a calculated one from the Alexandria database"}, "values": {"states_at_the_fermi_level_per_eV_per_atom": 0.78, "mean_states_per_eV_per_atom_in_ranges_from_the_fermi_level": {"−1.5 to 0 eV": 0.59, "−0.3 to 0 eV": 0.78, "0 to 0.3 eV": 0.8, "0 to 1.5 eV": 0.86}, "shares_at_the_fermi_level_percent": {"Sr 4d": 53, "the rest": 47}, "states_at_the_fermi_level_per_eV_per_atom_of_its_element": {"Sr 4d": 1.04}}, "ground_state": {"method": "r²SCAN", "program": "our DFT code", "energy_above_hull_meV_per_atom": 69, "magnetic_order": "none"}, "notes_on_the_results": {"notes": ["This analysis names no shell of its elements.", "Within 1.5 eV of the Fermi level the density of states, per eV and atom and averaged over about 0.1 eV, is highest (1.05) at +1.30 eV. Within 1.5 eV of the Fermi level it is lowest (0.44) at −1.10 eV.", "The rest of the states lies in shells that aren't named, such as most elements' outer s, or in no orbital, as between the atoms. At the Fermi level it is so large that the named shells are a poor description. Most metals' empty p shells aren't projected on, so their neighbours' counts and shares take in part of that weight."]}, "run_times": {"this_property": ["Our DFT code, r²SCAN single point with density of states (10 atoms, 7×7×7 k-mesh, 12×12×12 k-mesh for the density of states): 73 s on 16 vCPUs (AMD EPYC)."]}}